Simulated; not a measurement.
{"formula": "La4SiAs2Se", "space_group": "P2/m", "property": "optical response and colour of a metal", "method": {"name": "r²SCAN+rVV10", "program": "dft", "known_error": "In our tests on 21 metals, its reflectance near 633 nm missed the measured one by 4 percentage points in the median, but by 19 to 28 in copper, TiN and AuAl₂, and in an earlier test by 38 in VN."}, "notes": ["The spectrum is that of independent particles, without local fields or spin–orbit coupling. The free electrons' damping isn't calculated, but taken as 0.1 eV. The transitions between bands are smeared by 0.1 eV, and their lifetimes, which would smooth peaks and dips, are left out.", "A reflectance is a flat surface's at normal incidence, and the colour is that of its mirror reflection in daylight. They and ε are means over polarisations. The film is free-standing and has that mean ε, and the sunlight is AM1.5G. The sphere is far smaller than the wavelength, and a value for a range is a mean over photon energy. The dip is the lowest clear local minimum from 390 to 750 nm, and its place is only rough.", "r²SCAN+rVV10 misplaces the f levels of La, so the transitions from or to them are unreliable.", "The lowest plasmon is taken as the first energy at which ε₁ rises through zero with an ε₂ under 2, or under 5 if that zero is sharp. The strongest peak of energy loss can lie far higher. Over 8 eV ε₁ often grazes zero, so the plasmon can be many eV wide, and another zero could have counted. Its energy hasn't been tested against measurement."], "structure": {"cell": {"a": 7.561, "b": 4.352, "c": 7.564, "beta": 109.29}, "sites": [["La", "2m", 0.2546, 0, 0.7575], ["La", "2n", 0.2514, 0.5, 0.2478], ["Si", "1a", 0, 0, 0], ["As", "1e", 0.5, 0.5, 0], ["As", "1g", 0.5, 0, 0.5], ["Se", "1f", 0, 0.5, 0.5]], "relaxed_in": "r²SCAN+rVV10", "starting_structure": "a calculated one from the Alexandria database"}, "values": {"unscreened_plasma_energy_of_free_electrons_eV": 1.55, "least_unscreened_plasma_energy_over_polarisations_eV": 1.33, "polarisation_of_plasmon_and_onset": "in the direction in which the crystal conducts best", "lowest_plasmon_eV": 12.5, "interband_onset_eV": null, "reflectance_percent": {"450 nm": 32, "550 nm": 29, "633 nm": 32, "650 nm": 32}, "permittivity_at_633_nm": {"ε1": 5.5, "ε2": 7.9}, "dip_in_reflectance": {"wavelength_nm": 550, "reflectance_percent": 29}, "interband_ε2": {"0.5 eV": 24, "0.75 eV": 18, "1 eV": 12, "1.25 eV": 9.7, "1.5 eV": 8.9, "2 eV": 7.7, "3 eV": 7.5, "5 eV": 7.3}, "colour_CIELAB": {"L*": 61, "a*": 3, "b*": -3, "C*": 4}, "sunlight_absorbed_by_an_opaque_piece_percent": 65, "daylight_through_a_10_nm_film_percent": 50, "width_of_hyperbolic_range_eV": 0.0, "absorption_of_a_small_sphere_in_water_um2_per_um3": {"400 to 700 nm": 13, "700 to 1350 nm": 7.6}, "mean_interband_ε2_from_800_to_2500_nm": 14}, "ground_state": {"method": "r²SCAN+rVV10", "program": "dft", "energy_above_hull_meV_per_atom": 42, "magnetic_order": "none"}, "notes_on_the_results": {"notes": ["The free electrons' plasma energy is 1.55 eV (1.7 along b, 1.6 at 31° from a and 1.3 at 50° from c). The plasmon is given for light polarised in the direction in which the crystal conducts best. That polarisation's ε₁ first rises through zero at 0.29 eV, but with an ε₂ of 29 that is too damped to count as a plasmon. The lowest zero that is sharp, or has little loss, is the plasmon at 12.50 eV.", "Up to 8 eV, the mean ε₂ of the transitions between bands has local peaks of 24 at 0.5 eV and 9.3 at 4.1 eV. For light polarised in the direction in which the crystal conducts best, the ε₂ of the transitions between bands is already over 1 at 0.3 eV, the lowest energy that is looked at, so no onset is given. A clear window, in which it stays under 1 just above the plasmon, is looked for only where the plasmon lies under 5 eV.", "The absorption of a small sphere of it in water has no strong, clear peak between 0.5 and 5 eV, but rises to 43 μm² per μm³ by 5 eV. The sphere's plasmon needs ε₁ near −3.5 and a small ε₂.", "From 5.77 eV to 6.06 eV, ε₁ is negative for one polarisation and positive for another. But to count as hyperbolic it has to be larger in size than ε₂ in both, and no such range is 0.05 eV wide. Within that stretch it comes nearest at 5.92 eV, where ε is −0.33 + 7.9i perpendicular to the bc plane and 0.77 + 8.1i along b."]}, "run_times": {"this_property": ["r²SCAN+rVV10 single point with independent-particle optics (8 atoms, 250 k-points, 160 bands, k·p interpolation between the k-points): 59 s on 16 vCPUs (Intel Xeon)."]}}